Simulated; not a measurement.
{"formula": "LaCrO4Cl", "space_group": "C2/m", "property": "orbital make-up of the electronic states", "method": {"name": "r²SCAN, with Löwdin's projections of the states", "program": "our DFT code", "known_error": "In our tests on 61 crystals, our DFT code and VASP agreed within 0.05 eV on a centre and 1 point on a share nine times in ten, but another choice of orbitals often changes a share by 10 to 60% of itself, and typically moves a centre by 0.1 eV, or by 0.3 for an early metal's d and 0.7 for a metal's p."}, "notes": ["Our DFT code projects the states on free atoms' orbitals, made orthogonal by Löwdin's method, and our own script averages over energy, so counts and shares are approximate.", "A shell's centre is the mean energy of the middle 80% of its filled states, over all its element's atoms, and its marks are the means around their 10% and 90% points. Its count includes its share of the bonds, so a formally empty shell has one too.", "What a shell has below the lowest energy that is counted, as in the 2s bands of N, O and F, is left out, so its count can be short.", "Energies are from the valence-band top, and states are counted down to −12 eV. A shell may have gaps between its marks, so its centre is a mean and needn't be a level. Weight in a distant band can pull a mark far out, and the centre too.", "The shares of the highest filled and the lowest empty state are means over any states that are degenerate with them. Those within 0.3 eV can differ, since a flatter band nearby can outweigh that state.", "The rest of the states lies in shells that aren't named, such as most elements' outer s, or in no orbital, as between the atoms. Most metals' empty p shells aren't projected on, so their neighbours' counts and shares take in part of that weight.", "The d shell of La is wide enough to take in part of the neighbours' states, so its weight in the filled states can be too high.", "The f shell of La is empty in the free atom, so its count is mixed in from other states, and its weight in the filled states depends much on the projection.", "The remaining notes are on the crystal's structure and ground state.", "The gap in r²SCAN is typically 20 to 30% too narrow, by our tests."], "structure": {"cell": {"a": 10.295, "b": 7.448, "c": 6.84, "beta": 104.2}, "sites": [["La", "4i", 0.2257, 0, 0.1276], ["Cr", "4i", 0.3631, 0, 0.7373], ["Cl", "4i", 0.0216, 0, 0.7603], ["O", "4i", 0.2863, 0, 0.501], ["O", "4i", 0.477, 0, 0.2388], ["O", "8j", 0.1821, 0.3253, 0.1421]], "relaxed_in": "r²SCAN", "starting_structure": "a calculated one from the Alexandria database"}, "values": {"filled_shells": {"La 5d": {"electrons_per_atom": 1.1, "centre_eV": -2.96, "lower_mark_eV": -4.9, "upper_mark_eV": -1.0}, "La 4f": {"electrons_per_atom": 0.2, "centre_eV": -2.01, "lower_mark_eV": -4.3, "upper_mark_eV": -0.6}, "Cr 3d": {"electrons_per_atom": 3.8, "centre_eV": -4.44, "lower_mark_eV": -4.9, "upper_mark_eV": -3.6}, "Cl 3p": {"electrons_per_atom": 5.4, "centre_eV": -0.89, "lower_mark_eV": -1.9, "upper_mark_eV": -0.3}, "O 2p": {"electrons_per_atom": 4.6, "centre_eV": -2.87, "lower_mark_eV": -4.7, "upper_mark_eV": -1.2}}, "shares_within_0.3_eV_of_the_valence_band_top_percent": {"Cl 3p": 91, "La 5d": 3, "O 2p": 2, "La 4f": 2, "the rest": 2}, "shares_within_0.3_eV_of_the_conduction_band_bottom_percent": {"Cr 3d": 53, "O 2p": 35, "La 5d": 5, "La 4f": 2, "Cl 3p": 1, "the rest": 5}, "shares_of_the_highest_filled_state_percent": {"Cl 3p": 91, "La 5d": 3, "O 2p": 2, "La 4f": 2, "Cr 3d": 1, "the rest": 2}, "shares_of_the_lowest_empty_state_percent": {"Cr 3d": 50, "O 2p": 29, "La 5d": 13, "Cl 3p": 4, "the rest": 4}}, "ground_state": {"method": "r²SCAN", "program": "our DFT code", "energy_above_hull_meV_per_atom": 0, "magnetic_order": "none"}, "run_times": {"this_property": ["Our DFT code, r²SCAN single point with density of states (14 atoms, 100 k-points, 900-point k-mesh for the density of states): 43 s on 16 vCPUs (Intel Xeon)."]}}